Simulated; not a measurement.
{"formula": "Nb14MoIr", "space_group": "P4/mmm", "property": "orbital make-up of the electronic states", "method": {"name": "r²SCAN, with Löwdin's projections of the states", "program": "our DFT code", "known_error": "In our tests on 61 crystals, our DFT code and VASP agreed within 0.05 eV on a centre and 1 point on a share nine times in ten, but another choice of orbitals often changes a share by 10 to 60% of itself, and typically moves a centre by 0.1 eV, or by 0.3 for an early metal's d and 0.7 for a metal's p."}, "notes": ["Our DFT code projects the states on free atoms' orbitals, made orthogonal by Löwdin's method, and our own script averages over energy, so counts and shares are approximate.", "A shell's centre is the mean energy of the middle 80% of its filled states, over all its element's atoms, and its marks are the means around their 10% and 90% points. Its count includes its share of the bonds, so a formally empty shell has one too.", "Energies are from the Fermi level, and states are counted down to −12 eV, or −17 for Nb 4d and Mo 4d. A shell may have gaps between its marks, so its centre is a mean and needn't be a level. Weight in a distant band can pull a mark far out, and the centre too.", "Densities of states are of both spins, and are converged to about 5%, except beside narrow peaks and in dips. Those at the Fermi level are averaged over about 0.1 eV, so beside a steep edge they take in its tail.", "The rest of the states lies in shells that aren't named, such as most elements' outer s, or in no orbital, as between the atoms. Most metals' empty p shells aren't projected on, so their neighbours' counts and shares take in part of that weight.", "These states are calculated without spin–orbit coupling, which would split Ir 5d."], "structure": {"cell": {"a": 6.527, "c": 6.567}, "sites": [["Nb", "1a", 0, 0, 0], ["Nb", "1c", 0.5, 0.5, 0], ["Nb", "2e", 0, 0.5, 0.5], ["Nb", "2f", 0, 0.5, 0], ["Nb", "8r", 0.2496, 0.2496, 0.2545], ["Mo", "1b", 0, 0, 0.5], ["Ir", "1d", 0.5, 0.5, 0.5]], "relaxed_in": "r²SCAN", "starting_structure": "a calculated one from the Alexandria database"}, "values": {"filled_shells": {"Nb 4d": {"electrons_per_atom": 4.2, "centre_eV": -1.77, "lower_mark_eV": -3.6, "upper_mark_eV": -0.4}, "Mo 4d": {"electrons_per_atom": 5.2, "centre_eV": -1.94, "lower_mark_eV": -3.4, "upper_mark_eV": -0.5}, "Ir 5d": {"electrons_per_atom": 7.8, "centre_eV": -3.39, "lower_mark_eV": -4.2, "upper_mark_eV": -1.4}}, "states_at_the_fermi_level_per_eV_per_atom": 0.95, "mean_states_per_eV_per_atom_in_ranges_from_the_fermi_level": {"−1.5 to 0 eV": 1.34, "−0.3 to 0 eV": 1.28, "0 to 0.3 eV": 0.78, "0 to 1.5 eV": 0.61}, "shares_at_the_fermi_level_percent": {"Nb 4d": 78, "Mo 4d": 5, "Ir 5d": 2, "the rest": 15}, "states_at_the_fermi_level_per_eV_per_atom_of_its_element": {"Nb 4d": 0.85, "Mo 4d": 0.7, "Ir 5d": 0.32}}, "ground_state": {"method": "r²SCAN", "program": "our DFT code", "energy_above_hull_meV_per_atom": 3, "magnetic_order": "none"}, "notes_on_the_results": {"notes": ["Within 1.5 eV of the Fermi level the density of states, per eV and atom and averaged over about 0.1 eV, is highest (1.59) at −0.35 eV. It stays above half of that from −2.28 to +0.13 eV, which reaches beyond those 1.5 eV. Within 1.5 eV of the Fermi level it is lowest (0.42) at +0.70 eV."]}, "run_times": {"this_property": ["Our DFT code, r²SCAN single point with density of states (16 atoms, 6×6×6 k-mesh, 10×10×10 k-mesh for the density of states): 29 s on 16 vCPUs (AMD EPYC)."]}}